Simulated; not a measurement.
{"formula": "Rb2KAlP2", "space_group": "Ibam", "property": "refractive index and optical absorption", "method": {"name": "r²SCAN+rVV10 by independent particles, moved to HSE06's gap, without excitons, local fields, phonons or spin–orbit coupling", "program": "dft", "known_error": "In our tests on 54 crystals with direct gaps over 1.2 eV, it missed the refractive index measured below the gap by 3% on average, while Abbe numbers were about a quarter too high, and absorption near the edge was often only half the measured."}, "notes": ["The onsets share the error of HSE06's gap. In our tests on 150 semiconductors to which it gave 1 to 4 eV, HSE06 missed the measured gap by 0.3 eV on average, and was up to about 1 eV too narrow in ionic ones.", "The remaining notes are on the crystal's structure and ground state.", "The gap in r²SCAN+rVV10 is typically 20 to 30% too narrow, by our tests."], "caution": "Some of these results are doubtful; see the notes after them.", "structure": {"cell": {"a": 7.476, "b": 14.751, "c": 6.467}, "sites": [["Rb", "8j", 0.2312, 0.3214, 0], ["K", "4a", 0, 0, 0.25], ["Al", "4b", 0.5, 0, 0.25], ["P", "8j", 0.1759, 0.5869, 0]], "relaxed_in": "r²SCAN+rVV10", "starting_structure": "a calculated one, made by putting other elements into a structure from the Materials Project or the Crystallography Open Database and relaxing it with the learned potential PET-OMat"}, "values": {"refractive_index_at_long_wavelengths": 2.37, "electronic_permittivity": 5.64, "refractive_index_at_589_nm": 2.79, "refractive_index_at_589_nm_by_polarisation": {"along a": 2.94, "along b": 2.74, "along c": 2.7}, "birefringence_at_long_wavelengths": 0.052, "birefringence_at_589_nm": 0.243, "abbe_number": null, "onset_of_direct_absorption_at_1_per_μm_eV": 2.14, "onset_above_band_gap_eV": 0.5, "onset_of_direct_absorption_at_10_per_μm_eV": 2.62, "direct_absorption_at_589_nm_per_μm": 0.51, "efficiency_of_an_ideal_solar_cell_0.5_μm_thick_by_direct_absorption_percent": 14.5}, "ground_state": {"method": "r²SCAN+rVV10", "program": "dft", "energy_above_hull_meV_per_atom": 0, "magnetic_order": "none"}, "notes_on_the_results": {"notes": ["Every transition is moved up by 0.40 eV, which makes the least direct gap 1.64 eV, as in HSE06. That is also its band gap.", "The transition across r²SCAN+rVV10's least direct gap, at Γ, is forbidden or nearly so: its Kane energy 2|p|²/m is under 0.01 eV. The first transition at that point whose mean Kane energy is 1 eV or more lies 0.45 eV higher.", "Direct absorption that is under 1 per μm, but can still matter in a thick piece, begins at the least direct gap of 1.64 eV.", "Some polarisation reaches 1 per μm at 2.09 eV, and at 2.21 eV all of them do, a spread of 0.11 eV. By axis, it is first reached at 2.09 eV along a, 2.21 eV along b and 2.19 eV along c.", "Up to 9 eV, the mean ε₂, smoothed by 0.1 eV, has peaks of 5.5 at 3.5 eV and 9.8 at 5.2 eV.", "Light of 589 nm lies above the direct gap, so the index there is the real part of a complex one, which we haven't tested and which can change fast with the wavelength. The mean index rises by 0.3224 from 656 to 486 nm, for an Abbe number of 5.6, which doesn't count, since the crystal absorbs at or near those wavelengths.", "Sunlight (AM1.5G) offers 24.4 mA/cm² above the band gap of 1.64 eV, of which a film 500 nm thick on a mirror, with no reflection at its front, absorbs 11.9. With only the radiative loss of a perfect absorber with that gap, a film's efficiency would be 14.5%."]}, "run_times": {"this_property": ["HSE06 single point with band energies (12 atoms, 48 k-points, bands at 5 k-points): 20 s on 16 vCPUs (Intel Xeon).", "r²SCAN+rVV10 single point with independent-particle optics (12 atoms, 48 k-points, 103 bands, k·p interpolation between the k-points): 78 s on 4 vCPUs (Intel Xeon).", "r²SCAN+rVV10 single point with independent-particle optics (12 atoms, 48 k-points, 1 k-point for the optics, 20 empty bands): 44 s on 4 vCPUs (Intel Xeon).", "Together these used 13 vCPU-minutes."]}}